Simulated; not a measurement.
{"series": "Ge in the voids of amorphous diborides", "what_changes": "the metal", "about": "These values are gathered from the members' own records, and the series may have further members that aren't given here. A pair of members is compared in the methods that have both. The methods disagree on it if two put it in opposite orders, each by more than any stated margin, and it's otherwise too close to tell if one is within that margin. Signs are counted likewise. A percentage is null where the mean size is within the margin. Agreement between methods doesn't show that they're right.", "quantities": [{"quantity": "the mean solution energy of an extra atom that was put into a void, against its element, in eV", "methods_and_checks": ["Plane-wave PAW DFT, on paths that a learned potential proposed, in cells of 100 to 120 atoms that learned potentials quenched. The other methods are single points on them, and PBEsol's and RPBE's are scaled to their own volumes. This missed its check. It rests on three loose measurements of Cu's activation energy, with a mark of 25% on average. The last probably includes the energy of solution, and our mean top over the element is 58% under it. We found no value that we could use for amorphous Ta–N, Ta–Si–N, Ti–Si–N, W–N or a carbide. In 32 scored cases in metallic glasses the same barrier was on average 53% off, and too low in all. So these single hops' barriers and rates shouldn't be taken for those of long-range diffusion. No solution energy was checked. Sites differ, so in nitrides and carbides a case's mean solution energy has a standard error of about 0.24 eV (34% of its typical size), and its mean barrier one of 0.23 eV (18%). In other hosts those are 0.16 eV (26%) and 0.18 eV (16%)."], "members": [{"member": "amorphous TiB₂", "note": "In 4 of 6 places it took a host atom's site. Its record has doubts on 4 of 6 places.", "PBEsol": 0.54, "RPBE": 0.82}, {"member": "amorphous ZrB₂", "note": "In 1 of 6 places it took a host atom's site.", "r²SCAN": 0.99, "PBEsol": 0.64, "RPBE": 0.97}, {"member": "amorphous TaB₂", "note": "In 4 of 6 places it took a host atom's site. Its record has doubts on 1 of 6 places.", "r²SCAN": 1.77, "PBEsol": 1.24, "RPBE": 1.65}]}, {"quantity": "the mean barrier of the lowest single hop that was found from where it came to rest, in eV", "methods_and_checks": ["Plane-wave PAW DFT, on paths that a learned potential proposed, in cells of 100 to 120 atoms that learned potentials quenched. The other methods are single points on them, and PBEsol's and RPBE's are scaled to their own volumes. This missed its check. It rests on three loose measurements of Cu's activation energy, with a mark of 25% on average. The last probably includes the energy of solution, and our mean top over the element is 58% under it. We found no value that we could use for amorphous Ta–N, Ta–Si–N, Ti–Si–N, W–N or a carbide. In 32 scored cases in metallic glasses the same barrier was on average 53% off, and too low in all. So these single hops' barriers and rates shouldn't be taken for those of long-range diffusion. No solution energy was checked. Sites differ, so in nitrides and carbides a case's mean solution energy has a standard error of about 0.24 eV (34% of its typical size), and its mean barrier one of 0.23 eV (18%). In other hosts those are 0.16 eV (26%) and 0.18 eV (16%)."], "members": [{"member": "amorphous TiB₂", "note": "In 4 of 6 places it took a host atom's site. Its record has doubts on 4 of 6 places.", "r²SCAN": 2.07, "PBEsol": 2.14, "RPBE": 1.96}, {"member": "amorphous ZrB₂", "note": "In 1 of 6 places it took a host atom's site.", "r²SCAN": 1.75, "PBEsol": 1.93, "RPBE": 1.74}, {"member": "amorphous TaB₂", "note": "In 4 of 6 places it took a host atom's site. Its record has doubts on 1 of 6 places.", "r²SCAN": 1.96, "PBEsol": 1.91, "RPBE": 1.84}], "agreement": {"margin": 0.05, "all methods": {"on_each_member's_sign": {"agree": 3, "disagree": 0}, "on_each_pair's_order": {"agree": 2, "disagree": 0, "too_close_to_tell": 1}}, "PBEsol against r²SCAN": {"on_each_member's_sign": {"agree": 3, "disagree": 0}, "on_each_pair's_order": {"agree": 2, "disagree": 0, "too_close_to_tell": 1}, "mean_difference": 0.0667, "mean_absolute_difference_as_percent_of_the_mean_size": 5.2, "mean_absolute_difference_in_changes_between_members_as_percent_of_their_mean_size": 71.9}, "RPBE against r²SCAN": {"on_each_member's_sign": {"agree": 3, "disagree": 0}, "on_each_pair's_order": {"agree": 3, "disagree": 0}, "mean_difference": -0.08, "mean_absolute_difference_as_percent_of_the_mean_size": 4.2, "mean_absolute_difference_in_changes_between_members_as_percent_of_their_mean_size": 34.4}}}, {"quantity": "the mean energy at that hop's top, against the guest's element, in eV", "methods_and_checks": ["Plane-wave PAW DFT, on paths that a learned potential proposed, in cells of 100 to 120 atoms that learned potentials quenched. The other methods are single points on them, and PBEsol's and RPBE's are scaled to their own volumes. This missed its check. It rests on three loose measurements of Cu's activation energy, with a mark of 25% on average. The last probably includes the energy of solution, and our mean top over the element is 58% under it. We found no value that we could use for amorphous Ta–N, Ta–Si–N, Ti–Si–N, W–N or a carbide. In 32 scored cases in metallic glasses the same barrier was on average 53% off, and too low in all. So these single hops' barriers and rates shouldn't be taken for those of long-range diffusion. No solution energy was checked. Sites differ, so in nitrides and carbides a case's mean solution energy has a standard error of about 0.24 eV (34% of its typical size), and its mean barrier one of 0.23 eV (18%). In other hosts those are 0.16 eV (26%) and 0.18 eV (16%)."], "members": [{"member": "amorphous TiB₂", "note": "In 4 of 6 places it took a host atom's site. Its record has doubts on 4 of 6 places.", "r²SCAN": 2.92, "PBEsol": 2.68, "RPBE": 2.77}, {"member": "amorphous ZrB₂", "note": "In 1 of 6 places it took a host atom's site.", "r²SCAN": 2.73, "PBEsol": 2.58, "RPBE": 2.7}, {"member": "amorphous TaB₂", "note": "In 4 of 6 places it took a host atom's site. Its record has doubts on 1 of 6 places.", "r²SCAN": 3.74, "PBEsol": 3.15, "RPBE": 3.48}], "agreement": {"margin": 0.05, "all methods": {"on_each_member's_sign": {"agree": 3, "disagree": 0}, "on_each_pair's_order": {"agree": 3, "disagree": 0}}, "PBEsol against r²SCAN": {"on_each_member's_sign": {"agree": 3, "disagree": 0}, "on_each_pair's_order": {"agree": 3, "disagree": 0}, "mean_difference": -0.327, "mean_absolute_difference_as_percent_of_the_mean_size": 10.4, "mean_absolute_difference_in_changes_between_members_as_percent_of_their_mean_size": 43.6}, "RPBE against r²SCAN": {"on_each_member's_sign": {"agree": 3, "disagree": 0}, "on_each_pair's_order": {"agree": 3, "disagree": 0}, "mean_difference": -0.147, "mean_absolute_difference_as_percent_of_the_mean_size": 4.7, "mean_absolute_difference_in_changes_between_members_as_percent_of_their_mean_size": 22.8}}}]}